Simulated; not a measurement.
{"title": "Li dissolved in AuAl₂", "series": ["Guests in AuAl₂, on the Al site", "Guests in AuAl₂, on the Au site", "Li in intermetallic compounds, on a host atom's site"], "method": "Plane-wave PAW DFT in our DFT code, in a neutral periodic cell of the ideal crystal, of fixed size, at 0 K, with no zero-point energy or spin–orbit coupling. The learned potential PET-MAD-S 1.6 proposed starting structures, and gives none of the values. r²SCAN relaxed them with quicker settings: a 2×2×2 k-mesh, a smearing of 0.2 eV, coarser grids, larger cores for a host's late metals, and plane waves that fade out around 390 eV. r²SCAN's energies are single points at those structures, on a 6×6×6 mesh (interpolated from a coarser one) with that cutoff at 450 eV and a search for lower electronic and magnetic states, and are extrapolated from a smearing of 0.1 eV to none. PBEsol, RPBE and optB86b-vdW gave single points on the coarse mesh, with spin only where r²SCAN has moments and with those structures stretched to each one's own lattice, and take r²SCAN's correction for the mesh.", "definitions": "A solution energy is that of putting one guest atom in the crystal, and is positive where that costs energy. The guest comes from body-centred cubic Li. A removed host atom goes to a reservoir at either of two limits. Each is where the host meets that pure element (face-centred cubic Au; face-centred cubic Al) or, if that comes first, where the other element's vacancies cost nothing. Each method has its own limits, which are named as in r²SCAN. These are outer bounds, which ignore antisites, the host's other compounds and any that the guest would form. A relaxation volume is by how much the defect would swell a free crystal, from the cell's pressure. The strain energy is roughly what that swelling would take off the solution energy, and hasn't been taken off. A route's highest saddle includes the making of any vacancy, and so is its activation energy in equilibrium, along its easiest direction. Routes and sites that aren't listed aren't compared, and may be lower.", "known_errors": "These solution energies haven't been checked against measurements. In compounds, activation energies were on average 51% off the measured ones, and 9 of 10 were too high. That misses our mark for the values. In tests, a final mesh 1.6 times as dense moved 9 solution energies by 0.03 eV on average (0.9% of their size, and 0.06 eV at most). Cells of twice the size moved 15 solution energies by 0.05 eV on average (1.4% of their size, and 0.19 eV at most). VASP in our DFT code's place moved 9 solution energies by 0.01 eV on average (0.3% of their size, and 0.03 eV at most).", "host": {"name": "AuAl₂", "structure": "fluorite", "space_group": "Fm-3m (225)", "r²SCAN lattice constants, Å": [6.012, 6.012, 6.012], "r²SCAN bulk modulus, GPa": 118, "supercell": "96 sites, at least 12.02 Å from their images", "formation energy, eV per atom": {"r²SCAN": -0.48, "PBEsol": -0.45, "RPBE": -0.42, "optB86b-vdW": -0.44}, "r²SCAN mean Bader charges, e": {"Au": -3.81, "Al": 1.9}, "r²SCAN chemical potentials, in eV from the pure elements'": {"Au-rich": {"Au": 0.0, "Al": -0.73}, "Al-rich": {"Au": -1.45, "Al": 0.0}}}, "sites": {"on the Au site": {"solution energy, eV": {"against pure Au": {"r²SCAN": 2.53, "PBEsol": 2.37, "RPBE": 2.22, "optB86b-vdW": 2.22}, "Au-rich": {"r²SCAN": 2.53, "PBEsol": 2.37, "RPBE": 2.22, "optB86b-vdW": 2.22}, "Al-rich": {"r²SCAN": 1.08, "PBEsol": 1.01, "RPBE": 0.96, "optB86b-vdW": 0.9}}, "agreement": "r²SCAN, PBEsol, RPBE and optB86b-vdW put its value against pure Au from 2.22 to 2.53 eV, a spread of 12% of r²SCAN's value.", "in r²SCAN": {"guest's nearest atoms' distances, Å": {"Al": [2.57, 2.57, 2.57, 2.57, 2.57, 2.57, 2.57, 2.57]}, "guest's Bader charge, e": 0.78, "guest's Bader volume, Å³": 3.0, "guest's moment, μB": 0.0, "relaxation volume, Å³": -1.8, "those distances in the perfect crystal, Å": {"Al": [2.6, 2.6, 2.6, 2.6, 2.6, 2.6, 2.6, 2.6]}, "guest's distance from the site, Å": 0.0, "largest move of a host atom, Å": 0.03, "strain energy of the fixed cell, eV": 0.0, "atoms around the guest (x y z from it, Å)": "Al -1.48 -1.48 -1.48; Al 1.49 1.48 1.48; Al -1.48 -1.48 1.48; Al 1.48 1.49 -1.48; Al 1.49 -1.48 1.48; Al -1.49 1.49 1.49; Al -1.49 1.49 -1.48; Al 1.49 -1.49 -1.48"}}, "on the Al site": {"solution energy, eV": {"against pure Al": {"r²SCAN": 0.24, "PBEsol": 0.2, "RPBE": -0.02, "optB86b-vdW": 0.06}, "Au-rich": {"r²SCAN": -0.48, "PBEsol": -0.48, "RPBE": -0.64, "optB86b-vdW": -0.6}, "Al-rich": {"r²SCAN": 0.24, "PBEsol": 0.2, "RPBE": -0.02, "optB86b-vdW": 0.06}}, "agreement": "r²SCAN, PBEsol, RPBE and optB86b-vdW put its value against pure Al from -0.02 to 0.24 eV, a spread of 108% of r²SCAN's value, and differ on its sign.", "in r²SCAN": {"guest's nearest atoms' distances, Å": {"Au": [2.65, 2.65, 2.65, 2.65], "Al": [2.99, 2.99, 2.99, 2.99, 2.99, 2.99]}, "guest's Bader charge, e": 0.86, "guest's Bader volume, Å³": 3.4, "guest's moment, μB": 0.0, "relaxation volume, Å³": 1.1, "those distances in the perfect crystal, Å": {"Au": [2.6, 2.6, 2.6, 2.6], "Al": [3.01, 3.01, 3.01, 3.01, 3.01, 3.01]}, "guest's distance from the site, Å": 0.0, "largest move of a host atom, Å": 0.05, "strain energy of the fixed cell, eV": 0.0, "atoms around the guest (x y z from it, Å)": "Au 1.53 -1.53 -1.53; Au 1.53 1.53 1.53; Au -1.53 -1.53 1.53; Au -1.53 1.53 -1.53; Al 0.00 2.99 0.00; Al 2.99 0.00 0.00; Al 0.00 0.00 2.99; Al 0.00 0.00 -2.99; Al -2.99 0.00 0.00; Al 0.00 -2.99 0.00"}}}, "compared": {"Au-rich": {"lowest of these sites": {"r²SCAN": "Al site", "PBEsol": "Al site", "RPBE": "Al site", "optB86b-vdW": "Al site"}, "each route's highest saddle over the guest on its lowest site, eV": {"by Al vacancies": {"r²SCAN": 2.21, "PBEsol": 2.18, "RPBE": 1.72, "optB86b-vdW": 1.98}}}, "Al-rich": {"lowest of these sites": {"r²SCAN": "Al site", "PBEsol": "Al site", "RPBE": "Al site", "optB86b-vdW": "Al site"}, "each route's highest saddle over the guest on its lowest site, eV": {"by Al vacancies": {"r²SCAN": 2.94, "PBEsol": 2.86, "RPBE": 2.35, "optB86b-vdW": 2.64}}}}, "run_times": ["r²SCAN relaxation of the perfect supercell, in our DFT code (96 atoms): 43 s on 16 vCPUs (AMD EPYC).", "r²SCAN single points at the full cutoff, on the fine mesh with a search for lower electronic states, and on the coarse mesh, in our DFT code, 3 runs (96 atoms): 23 to 25 s each on one H100.", "single points in PBEsol, RPBE, optB86b-vdW, in our DFT code, 3 runs (96 atoms): 9 to 13 s each on one H100.", "relaxations of a reference crystal or molecule in each functional, in our DFT code, 8 runs (1 to 3 atoms): 5 to 16 s each on 8 vCPUs (AMD EPYC, Intel Xeon).", "a search for single sites' forms with the learned potential PET-MAD-S 1.6, which only proposes structures, 2 runs (96 atoms): 42 to 44 s each on 4 vCPUs (AMD EPYC).", "r²SCAN relaxations of one site, in our DFT code, 2 runs (96 atoms): 31 to 39 s each on 8 vCPUs (AMD EPYC)."]}